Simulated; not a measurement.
{"formula": "Ba(BrO3)2", "space_group": "Fdd2", "property": "lattice thermal conductivity", "of": {"temperature_K": 300}, "method": {"name": "the phonons' Boltzmann equation by relaxation times, with three-phonon and isotope scattering, and wave-like tunnelling between branches, on forces from r²SCAN", "program": "The DFT code and phono3py 4.13, with our own scripts for the force constants", "known_error": "In our tests near 300 K, some in PBEsol, crystals that were too anharmonic for this method or had imaginary modes came out at 0.3 to 4 times the measured value."}, "notes": ["The crystal is taken as perfectly ordered, and any mixing of its elements on one kind of site, as in a solid solution, would usually lower the conductivity, and greatly if their masses differ widely.", "An element's sites are numbered in the order in which the structure lists them.", "The remaining notes are on the crystal's structure and ground state.", "A real form can lie above another if it is made at high pressure or temperature. DFT can also misrank two forms, as r²SCAN puts rutile above anatase, and hcp Co above bcc.", "The gap in r²SCAN is typically 20 to 30% too narrow, by our tests."], "caution": "Some of these results are doubtful; see the notes after them.", "values": {"conductivity_W_per_m_K": null}, "structure": {"cell": {"a": 12.192, "b": 13.639, "c": 7.847}, "sites": [["Ba", "8a", 0, 0, 0], ["Br", "16b", 0.0549, 0.2298, 0.6935], ["O", "16b", 0.023, 0.3672, 0.235], ["O", "16b", 0.0386, 0.1916, 0.1206], ["O", "16b", 0.1241, 0.4476, 0.7738]], "relaxed_in": "r²SCAN", "starting_structure": "a calculated one from the Materials Project"}, "ground_state": {"method": "r²SCAN", "program": "dft", "energy_above_hull_meV_per_atom": 131, "magnetic_order": "none"}, "notes_on_the_results": {"notes": ["The conductivity isn't settled, since the fitted force constants give imaginary phonons, among them one of 0.7i cm⁻¹ at Γ, with 78% of its kinetic energy on O (65% on O3 and 11% on O2) and 21% on Br, which may be the fit's error or a real instability.", "With the imaginary modes simply left out, phono3py gives 0.46 W/(m K) at 300 K, as a mean over directions, with principal values from 0.42 to 0.50. That is by relaxation times and tunnelling, and without four-phonon scattering. It may be far off, and counts as no value. In our test in DFT, five real crystals with modes of up to 110i cm⁻¹ came out at 0.3 to 1.9 times their measured conductivities.", "In its harmonic spectrum, by frozen waves, a mode at Γ or on the zone's boundary is too soft, beside the calculation's noise, to be sure of its frequency or that it's real.", "The remaining notes are on the crystal's structure and ground state.", "Another structure of this formula, a measured one (COD 7222997) in space group C2/c, lies 12 meV per atom below the crystal."]}, "run_times": {"this_property": ["Drawing of randomly displaced supercells: 2 s on 4 vCPUs (AMD EPYC).", "r²SCAN single point, 46 runs: from 5 s (72 atoms, 4 k-points) to 25 s (90 atoms, 4 k-points) on 16 vCPUs, summing to 8.5 min.", "r²SCAN single point, 36 runs: from 13 s (54 atoms, 2 k-points) to 48 s (72 atoms, 2 k-points) on 4 vCPUs (Intel Xeon), summing to 15 min.", "r²SCAN DFPT permittivity and Born charges with their ground state (18 atoms, 32 k-points, further k-points of its own for the field's response): 21 s on 16 vCPUs (Intel Xeon).", "phono3py, harmonic phonons, after a fit of force constants to given forces (18 atoms, 420 q-points): 93 s on 16 vCPUs (Intel Xeon).", "phono3py, phonon Boltzmann transport by relaxation times with three-phonon scattering, after a fit of force constants to given forces (18 atoms, 420 q-points): 2.5 min on 16 vCPUs (Intel Xeon).", "Together these used 4.5 vCPU-hours."]}}